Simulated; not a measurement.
{"formula": "La3Ir2Pt2Ge4", "space_group": "Immm", "property": "optical response and colour of a metal", "method": {"name": "r²SCAN", "program": "dft", "known_error": "In our tests on 21 metals, its reflectance near 633 nm missed the measured one by 4 percentage points in the median, but by 19 to 28 in copper, TiN and AuAl₂, and in an earlier test by 38 in VN."}, "notes": ["The spectrum is that of independent particles, without local fields or spin–orbit coupling. The free electrons' damping isn't calculated, but taken as 0.1 eV. The transitions between bands are smeared by 0.1 eV, and their lifetimes, which would smooth peaks and dips, are left out.", "A reflectance is a flat surface's at normal incidence, and the colour is that of its mirror reflection in daylight. They and ε are means over polarisations. The film is free-standing and has that mean ε, and the sunlight is AM1.5G. The sphere is far smaller than the wavelength, and a value for a range is a mean over photon energy. The dip is the lowest clear local minimum from 390 to 750 nm, and its place is only rough.", "r²SCAN misplaces the f levels of La, so the transitions from or to them are unreliable.", "The lowest plasmon is taken as the first energy at which ε₁ rises through zero with an ε₂ under 2, or under 5 if that zero is sharp. The strongest peak of energy loss can lie far higher. Over 8 eV ε₁ often grazes zero, so the plasmon can be many eV wide, and another zero could have counted. Its energy hasn't been tested against measurement."], "structure": {"cell": {"a": 4.194, "b": 4.314, "c": 25.332}, "sites": [["La", "2a", 0, 0, 0], ["La", "4j", 0.5, 0, 0.3532], ["Ir", "4i", 0, 0, 0.2498], ["Pt", "4j", 0.5, 0, 0.0992], ["Ge", "4i", 0, 0, 0.4503], ["Ge", "4j", 0.5, 0, 0.1981]], "relaxed_in": "r²SCAN", "starting_structure": "a calculated one from the Open Quantum Materials Database"}, "values": {"unscreened_plasma_energy_of_free_electrons_eV": 2.77, "least_unscreened_plasma_energy_over_polarisations_eV": 2.25, "polarisation_of_plasmon_and_onset": "along a", "lowest_plasmon_eV": 13.3, "interband_onset_eV": null, "reflectance_percent": {"450 nm": 41, "550 nm": 39, "633 nm": 44, "650 nm": 44}, "permittivity_at_633_nm": {"ε1": 4.3, "ε2": 13}, "dip_in_reflectance": {"wavelength_nm": 530, "reflectance_percent": 39}, "interband_ε2": {"0.5 eV": 37, "0.75 eV": 28, "1 eV": 29, "1.25 eV": 21, "1.5 eV": 17, "2 eV": 13, "3 eV": 13, "5 eV": 9.5}, "colour_CIELAB": {"L*": 70, "a*": 3, "b*": 0, "C*": 3}, "sunlight_absorbed_by_an_opaque_piece_percent": 52, "daylight_through_a_10_nm_film_percent": 35, "width_of_hyperbolic_range_eV": 0.0, "absorption_of_a_small_sphere_in_water_um2_per_um3": {"400 to 700 nm": 14, "700 to 1350 nm": 6.3}, "mean_interband_ε2_from_800_to_2500_nm": 26}, "ground_state": {"method": "r²SCAN", "program": "dft", "energy_above_hull_meV_per_atom": 0, "magnetic_order": "none"}, "notes_on_the_results": {"notes": ["The free electrons' plasma energy is 2.77 eV (3.5 along a, 2.3 along b and 2.4 along c). The plasmon is given for light polarised along a, where the crystal conducts best. That polarisation's ε₁ first rises through zero at 0.73 eV, but with an ε₂ of 14 that is too damped to count as a plasmon. The lowest zero that is sharp, or has little loss, is the plasmon at 13.30 eV.", "For light polarised along a, the ε₂ of the transitions between bands is already over 1 at 0.3 eV, the lowest energy that is looked at, so no onset is given. A clear window, in which it stays under 1 just above the plasmon, is looked for only where the plasmon lies under 5 eV.", "At 633 nm, by axis, ε is 7.7 + 12i along a, 6.5 + 16i along b and −1.2 + 11i along c. Depending on the polarisation, it reflects 39% along a, 45% along b and 47% along c, a contrast of 7 points by the unrounded values.", "The absorption of a small sphere of it in water has no strong, clear peak between 0.5 and 5 eV, but rises to 45 μm² per μm³ by 5 eV. The sphere's plasmon needs ε₁ near −3.5 and a small ε₂.", "From 0.48 eV to 2.04 eV, ε₁ is negative for one polarisation and positive for another, and that is the widest of several such stretches. But to count as hyperbolic it has to be larger in size than ε₂ in both, and no such range is 0.05 eV wide. Within that stretch it comes nearest at 1.24 eV, where ε is 4.7 + 14i along a, 15 + 23i along b and −18 + 27i along c."]}, "run_times": {"this_property": ["r²SCAN single point with independent-particle optics (11 atoms, 256 k-points, 128-point k-mesh for the optics, 204 bands, k·p interpolation between the k-points): 3.7 min on 4 vCPUs (AMD EPYC)."]}}